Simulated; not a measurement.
{"material": "KNb₀.₂₅Sb₀.₇₅O₃/YInO₃ on YInO₃(001)", "family": "junctions of perovskite oxides", "design": {"substrate": "YInO3", "face": "001", "first": "KNb0.25Sb0.75O3", "second": "YInO3"}, "junction": "KNb₀.₂₅Sb₀.₇₅O₃/YInO₃ on YInO₃(001)", "structure": "perovskite", "substrate": "YInO₃", "face": "(001)", "method": {"program": "dft", "version": "0.2.0 for most permittivities and relaxations of superlattices", "settings": "PAW at 520 eV. Each layer is relaxed in r²SCAN as a strained bulk crystal. Its band edges are those of a dielectric-dependent hybrid, which is PBE0 with its share of exact exchange set once to the inverse of the layer's electronic permittivity in r²SCAN. r²SCAN adds the shifts from a finer k-mesh and from spin–orbit coupling. The potentials at the atoms of an r²SCAN superlattice line up the two layers, whose middles are held while the interfaces relax, and the barriers are the mean of its two interfaces'."}, "check_against_measurements": {"summary": "The barrier for holes was compared with five measured junctions (Schafranek et al., 2011; Treske et al., 2015; Baniecki et al., 2017; Kim et al., 2019; Hoffmann et al., 2026), which are too few for a verdict. Two of the five are photoemission values that their authors think 0.3 and 0.4 eV too small, and two more junctions were left out since laboratories disagree. Its mean error was 0.58 eV in a value, more than the measured values' mean size of 0.34 eV, and 0.43 eV in a change between two junctions, which beats predicting no change (0.73 eV) only through one of the five. Two barriers calculated as 1.1 eV were measured as 0.16 and 0.30 eV, and one calculated as −0.54 eV as 0.15 eV. HSE06, which hadn't been chosen beforehand, did better on the same five, with 0.37 eV in a value and 0.16 eV in a change. The barrier for electrons did worse than predicting no change, with a mean error of 1.2 eV on six junctions, whose values were derived from valence offsets and gaps, or from tunnelling fits that their authors call underestimates (Kim et al., 2017 and 2019; Cho et al., 2021). Alloys and the gaps are unchecked.", "properties": {"barrier for holes": {"bar": "missed, with too few cases, an error in a change of 0.43 eV, against a bar of 0.35 and 0.73 for predicting no change, and an error in a value of 0.58 eV, against a bar of 0.17", "least_change_taken_as_resolved": "0.75 eV"}}, "failed": {"barrier for electrons": "an error in a change of 0.83 eV, against a bar of 0.13 and 0.27 for predicting no change"}}, "warnings": "An alloy is one small ordered cell, the interfaces are undoped, and the atoms don't vibrate. Whether a layer could be grown, or would relax its strain, separate or take another structure, is untested. Each bulk layer keeps a centre of inversion, so a ferroelectric is calculated unpolarised. The superlattice's free planes can polarise. In five junctions with a titanate, barring their moves in the plane changed the r²SCAN line-up by up to 0.05 eV. Relaxed in the DFT code's r²SCAN, eleven alloys' lattice constants lay from 0.1% below to 0.8% above the interpolated ones, so an alloy's strains can be out by that much. Two B cations in equal amounts are in rock-salt order, whose gap may be far from a random alloy's. The layers share an AO plane at one interface and a BO₂ plane at the other, and the barriers are the mean of the two. Those planes leave no charge even where the cations' valences differ, so any electron gas is left out.", "definitions": "The barrier for electrons is the second layer's conduction edge less the first's, and that for holes is the first's valence edge less the second's. Of the four methods, the last is the result, and the only one that the check against measurements speaks of. The substrate only sets the lattice in the plane. Strain is positive under tension, against a lattice that in an alloy is interpolated linearly between calculated ones.", "barriers_from_the_first_layer_into_the_second_eV": {"r²SCAN": {"electrons": 2.32, "holes": -0.392}, "HSE06": {"electrons": 2.371, "holes": -0.567}, "dielectric-dependent hybrid": {"electrons": 2.386, "holes": -0.493}, "that hybrid with spin–orbit coupling": {"electrons": 2.38, "holes": -0.495}}, "calculated_alignment": "staggered (type II)", "layers": [{"material": "KNb₀.₂₅Sb₀.₇₅O₃", "is_an_ordered_model_of_an_alloy": true, "strains_along_the_cell_vectors_in_the_plane_percent": [1.03, 1.03], "principal_strains_in_the_plane_percent": [1.03, 1.03], "strain_along_the_growth_percent": -0.47, "mean_bonds_A": {"Nb–O": 1.999, "Sb–O": 1.996}, "mean_B_O_B_angles_degrees": {"in the plane": 180.0, "across the plane": 180.0}, "electronic_permittivity_r2scan": 4.42, "share_of_exact_exchange": 0.226, "orbitals_of_the_edges_r2scan": {"valence": {"O 2p": 1.0}, "conduction": {"O 2s": 0.182, "O 2p": 0.277, "Nb 5s": 0.025, "Nb 4d": 0.009, "Sb 5s": 0.487, "K 4s": 0.013}}, "gap_eV": {"r²SCAN": 1.431, "HSE06": 2.399, "dielectric-dependent hybrid": 2.905, "that hybrid with spin–orbit coupling": 2.913}, "structure_before_relaxing_A": {"symbols": ["O", "O", "O", "O", "O", "O", "O", "O", "O", "O", "O", "O", "Nb", "Sb", "Sb", "Sb", "K", "K", "K", "K"], "cell": [[5.676, 0.0, 0.0], [0.0, 5.676, 0.0], [0.0, 0.0, 7.896189]], "positions": [[1.2771, 1.5609, -0.197406], [4.1151, 1.2771, 0.197406], [1.5609, 4.3989, -0.197406], [4.3989, 4.1151, 0.197406], [0.283798, 0.0, 1.974047], [2.554202, 2.838, 1.974047], [1.2771, 1.5609, 4.1455], [4.1151, 1.2771, 3.750688], [1.5609, 4.3989, 4.1455], [4.3989, 4.1151, 3.750688], [-0.283798, 0.0, 5.922141], [3.121798, 2.838, 5.922141], [0.0, 0.0, 0.0], [2.838, 2.838, 0.0], [0.0, 0.0, 3.948094], [2.838, 2.838, 3.948094], [2.838, 0.0, 1.974047], [0.0, 2.838, 1.974047], [2.838, 0.0, 5.922141], [0.0, 2.838, 5.922141]]}, "structure_after_relaxing_A": {"symbols": ["O", "O", "O", "O", "O", "O", "O", "O", "O", "O", "O", "O", "Nb", "Sb", "Sb", "Sb", "K", "K", "K", "K"], "cell": [[5.676, 0.0, 0.0], [0.0, 5.676, 0.0], [-4.4e-05, 1.6e-05, 7.907284]], "positions": [[1.419221, 1.419275, 7.90722], [4.256748, 1.419271, 0.000117], [1.419208, 4.256745, 7.907167], [4.256735, 4.256741, 6.4e-05], [0.00012, -2.8e-05, 1.981266], [2.837787, 2.838055, 1.981089], [1.419839, 1.419856, 3.953737], [4.256125, 1.419868, 3.953475], [1.419831, 4.256148, 3.953809], [4.256117, 4.25616, 3.953547], [5.675836, 4.4e-05, 5.926018], [2.838169, 2.837961, 5.926195], [0.0, 0.0, -0.0], [2.838, 2.838, -0.0], [-2.2e-05, 8e-06, 3.953642], [2.837978, 2.838008, 3.953642], [2.837977, -6e-06, 1.984484], [-2.7e-05, 2.838004, 1.984497], [2.83798, 2.1e-05, 5.9228], [-1.7e-05, 2.838011, 5.922787]]}}, {"material": "YInO₃", "is_an_ordered_model_of_an_alloy": false, "strains_along_the_cell_vectors_in_the_plane_percent": [0.0, 0.0], "principal_strains_in_the_plane_percent": [0.0, 0.0], "strain_along_the_growth_percent": 0.61, "mean_bonds_A": {"In–O": 2.167}, "mean_B_O_B_angles_degrees": {"in the plane": 138.5, "across the plane": 132.1}, "electronic_permittivity_r2scan": 4.23, "share_of_exact_exchange": 0.236, "orbitals_of_the_edges_r2scan": {"valence": {"O 2p": 0.943, "In 4d": 0.054}, "conduction": {"O 2s": 0.267, "O 2p": 0.134, "In 5s": 0.339, "Y 4s": 0.01, "Y 5s": 0.247}}, "gap_eV": {"r²SCAN": 3.358, "HSE06": 4.203, "dielectric-dependent hybrid": 4.798, "that hybrid with spin–orbit coupling": 4.797}, "structure_before_relaxing_A": {"symbols": ["O", "O", "O", "O", "O", "O", "O", "O", "O", "O", "O", "O", "In", "In", "In", "In", "Y", "Y", "Y", "Y"], "cell": [[5.676, 0.0, 0.0], [0.0, 5.676, 0.0], [0.0, 0.0, 8.027]], "positions": [[1.2771, 1.5609, -0.200677], [4.1151, 1.2771, 0.200677], [1.5609, 4.3989, -0.200677], [4.3989, 4.1151, 0.200677], [0.283797, 0.0, 2.00675], [2.554203, 2.838, 2.00675], [1.2771, 1.5609, 4.214177], [4.1151, 1.2771, 3.812823], [1.5609, 4.3989, 4.214177], [4.3989, 4.1151, 3.812823], [-0.283797, 0.0, 6.02025], [3.121797, 2.838, 6.02025], [0.0, 0.0, 0.0], [2.838, 2.838, 0.0], [0.0, 0.0, 4.0135], [2.838, 2.838, 4.0135], [2.838, 0.0, 2.00675], [0.0, 2.838, 2.00675], [2.838, 0.0, 6.02025], [0.0, 2.838, 6.02025]]}, "structure_after_relaxing_A": {"symbols": ["O", "O", "O", "O", "O", "O", "O", "O", "O", "O", "O", "O", "In", "In", "In", "In", "Y", "Y", "Y", "Y"], "cell": [[5.676, 0.0, 0.0], [0.0, 5.676, 0.0], [0.0, 0.0, 8.076173]], "positions": [[1.080197, 1.755893, 7.485109], [3.918197, 1.082107, 0.591064], [1.757803, 4.593893, 7.485109], [4.595803, 3.920107, 0.591064], [0.806085, 0.391867, 2.019043], [2.031915, 3.229867, 2.019043], [1.080197, 1.755893, 4.629151], [3.918197, 1.082107, 3.447022], [1.757803, 4.593893, 4.629151], [4.595803, 3.920107, 3.447022], [4.869915, -0.391867, 6.05713], [3.644085, 2.446133, 6.05713], [0.0, -0.0, 0.0], [2.838, 2.838, 0.0], [-0.0, -0.0, 4.038087], [2.838, 2.838, 4.038087], [2.939238, -0.329197, 2.019043], [-0.101238, 2.508803, 2.019043], [2.736762, 0.329197, 6.05713], [0.101238, 3.167197, 6.05713]]}}], "superlattice": {"thicknesses_A": {"KNb₀.₂₅Sb₀.₇₅O₃": 21.7, "YInO₃": 26.2}, "atoms_held": [1, 3, 6, 8, 11, 14, 17, 20, 23, 26, 29, 31, 34, 36, 39, 42, 45, 48, 51, 53, 56, 59, 63, 66, 70, 73, 76, 79, 82, 85, 89, 92, 95, 98, 102, 105, 108, 111, 115, 118], "structure_before_relaxing_A": {"symbols": ["O", "O", "O", "O", "O", "O", "O", "O", "O", "O", "O", "O", "O", "O", "O", "O", "O", "O", "O", "O", "O", "O", "O", "O", "O", "O", "O", "O", "O", "O", "O", "O", "O", "Nb", "Nb", "Nb", "Sb", "Sb", "Sb", "Sb", "Sb", "Sb", "Sb", "Sb", "K", "K", "K", "K", "K", "K", "K", "K", "K", "K", "K", "O", "O", "O", "O", "O", "O", "O", "O", "O", "O", "O", "O", "O", "O", "O", "O", "O", "O", "O", "O", "O", "O", "O", "O", "O", "O", "O", "O", "O", "O", "O", "O", "O", "O", "O", "O", "O", "O", "O", "In", "In", "In", "In", "In", "In", "In", "In", "In", "In", "In", "In", "In", "Y", "Y", "Y", "Y", "Y", "Y", "Y", "Y", "Y", "Y", "Y", "Y", "Y"], "cell": [[5.676, 0.0, 0.0], [0.0, 5.676, 0.0], [-0.000121, 4.4e-05, 47.992593]], "positions": [[1.419144, 1.419303, 47.992529], [1.419221, 1.419275, 7.90722], [1.419177, 1.419291, 15.814504], [4.256704, 1.419287, 7.907401], [4.25666, 1.419303, 15.814685], [1.419131, 4.256773, 47.992476], [1.419208, 4.256745, 7.907167], [1.419164, 4.256761, 15.814451], [4.256691, 4.256757, 7.907348], [4.256647, 4.256773, 15.814632], [0.00012, 5.675972, 1.981266], [7.6e-05, 5.675988, 9.88855], [3.2e-05, 5.676004, 17.795834], [2.837787, 2.838055, 1.981089], [2.837743, 2.838071, 9.888373], [2.837699, 2.838087, 17.795657], [1.419839, 1.419856, 3.953737], [1.419795, 1.419872, 11.861021], [1.419751, 1.419888, 19.768305], [4.256125, 1.419868, 3.953475], [4.256081, 1.419884, 11.860759], [4.256037, 1.4199, 19.768043], [1.419831, 4.256148, 3.953809], [1.419787, 4.256164, 11.861093], [1.419743, 4.25618, 19.768377], [4.256117, 4.25616, 3.953547], [4.256073, 4.256176, 11.860831], [4.256029, 4.256192, 19.768115], [5.675836, 4.4e-05, 5.926018], [5.675792, 6e-05, 13.833302], [2.838169, 2.837961, 5.926195], [2.838125, 2.837977, 13.833479], [2.838081, 2.837993, 21.740763], [-0.0, 0.0, -0.0], [5.675956, 1.6e-05, 7.907284], [5.675912, 3.2e-05, 15.814568], [2.837956, 2.838016, 7.907284], [2.837912, 2.838032, 15.814568], [5.675978, 8e-06, 3.953642], [5.675934, 2.4e-05, 11.860926], [5.67589, 4e-05, 19.76821], [2.837978, 2.838008, 3.953642], [2.837934, 2.838024, 11.860926], [2.83789, 2.83804, 19.76821], [2.837977, 5.675994, 1.984484], [2.837933, 1e-05, 9.891768], [2.837889, 2.6e-05, 17.799052], [5.675973, 2.838004, 1.984497], [5.675929, 2.83802, 9.891781], [5.675885, 2.838036, 17.799065], [2.83798, 2.1e-05, 5.9228], [2.837936, 3.7e-05, 13.830084], [5.675983, 2.838011, 5.922787], [5.675939, 2.838027, 13.830071], [5.675895, 2.838043, 21.737355], [1.080076, 1.755937, 23.17301], [1.080076, 1.755937, 31.249183], [1.080076, 1.755937, 39.325356], [3.918076, 1.082151, 24.355138], [3.918076, 1.082151, 32.431311], [3.918076, 1.082151, 40.507484], [3.918197, 1.082107, 0.591064], [1.757682, 4.593937, 23.17301], [1.757682, 4.593937, 31.249183], [1.757682, 4.593937, 39.325356], [4.595682, 3.920151, 24.355138], [4.595682, 3.920151, 32.431311], [4.595682, 3.920151, 40.507484], [4.595803, 3.920107, 0.591064], [0.805964, 0.391911, 25.783117], [0.805964, 0.391911, 33.85929], [0.805964, 0.391911, 41.935463], [2.031794, 3.229911, 25.783117], [2.031794, 3.229911, 33.85929], [2.031794, 3.229911, 41.935463], [1.080076, 1.755937, 28.393225], [1.080076, 1.755937, 36.469398], [1.080076, 1.755937, 44.545571], [3.918076, 1.082151, 27.211096], [3.918076, 1.082151, 35.287269], [3.918076, 1.082151, 43.363442], [1.757682, 4.593937, 28.393225], [1.757682, 4.593937, 36.469398], [1.757682, 4.593937, 44.545571], [4.595682, 3.920151, 27.211096], [4.595682, 3.920151, 35.287269], [4.595682, 3.920151, 43.363442], [4.869794, 5.284177, 21.745031], [4.869794, 5.284177, 29.821204], [4.869794, 5.284177, 37.897377], [4.869794, 5.284177, 45.97355], [3.643964, 2.446177, 29.821204], [3.643964, 2.446177, 37.897377], [3.643964, 2.446177, 45.97355], [5.675879, 4.4e-05, 23.764074], [5.675879, 4.4e-05, 31.840247], [5.675879, 4.4e-05, 39.91642], [2.837879, 2.838044, 23.764074], [2.837879, 2.838044, 31.840247], [2.837879, 2.838044, 39.91642], [2.838, 2.838, -0.0], [5.675879, 4.4e-05, 27.802161], [5.675879, 4.4e-05, 35.878334], [5.675879, 4.4e-05, 43.954507], [2.837879, 2.838044, 27.802161], [2.837879, 2.838044, 35.878334], [2.837879, 2.838044, 43.954507], [2.939117, 5.346847, 25.783117], [2.939117, 5.346847, 33.85929], [2.939117, 5.346847, 41.935463], [5.574641, 2.508847, 25.783117], [5.574641, 2.508847, 33.85929], [5.574641, 2.508847, 41.935463], [2.736641, 0.329241, 21.745031], [2.736641, 0.329241, 29.821204], [2.736641, 0.329241, 37.897377], [2.736641, 0.329241, 45.97355], [0.101117, 3.167241, 29.821204], [0.101117, 3.167241, 37.897377], [0.101117, 3.167241, 45.97355]]}, "structure_after_relaxing_A": {"symbols": ["O", "O", "O", "O", "O", "O", "O", "O", "O", "O", "O", "O", "O", "O", "O", "O", "O", "O", "O", "O", "O", "O", "O", "O", "O", "O", "O", "O", "O", "O", "O", "O", "O", "Nb", "Nb", "Nb", "Sb", "Sb", "Sb", "Sb", "Sb", "Sb", "Sb", "Sb", "K", "K", "K", "K", "K", "K", "K", "K", "K", "K", "K", "O", "O", "O", "O", "O", "O", "O", "O", "O", "O", "O", "O", "O", "O", "O", "O", "O", "O", "O", "O", "O", "O", "O", "O", "O", "O", "O", "O", "O", "O", "O", "O", "O", "O", "O", "O", "O", "O", "O", "In", "In", "In", "In", "In", "In", "In", "In", "In", "In", "In", "In", "In", "Y", "Y", "Y", "Y", "Y", "Y", "Y", "Y", "Y", "Y", "Y", "Y", "Y"], "cell": [[5.676, 0.0, 0.0], [0.0, 5.676, 0.0], [-0.000121, 4.4e-05, 47.992593]], "positions": [[1.10249, 1.519346, 47.446143], [1.419221, 1.419275, 7.90722], [1.414781, 1.419231, 15.772626], [4.256704, 1.419287, 7.907401], [4.247272, 1.420962, 15.855057], [1.596477, 4.514014, 47.393645], [1.419208, 4.256745, 7.907167], [1.409528, 4.253363, 15.765907], [4.256691, 4.256757, 7.907348], [4.249094, 4.254501, 15.849339], [0.114115, 5.681615, 1.939178], [7.6e-05, 5.675988, 9.88855], [0.136047, 5.675326, 17.789467], [2.72582, 2.832476, 2.036392], [2.837743, 2.838071, 9.888373], [2.63703, 2.865781, 17.79136], [1.414827, 1.386065, 4.026135], [1.419795, 1.419872, 11.861021], [1.401126, 1.439685, 19.998563], [4.261748, 1.391494, 3.933729], [4.256081, 1.419884, 11.860759], [4.138126, 1.312043, 19.53753], [1.399173, 4.244099, 4.023674], [1.419787, 4.256164, 11.861093], [1.609803, 4.462112, 20.061612], [4.263901, 4.25089, 3.93016], [4.256073, 4.256176, 11.860831], [4.373482, 4.171575, 19.509958], [5.652062, -0.00776, 5.947802], [5.675792, 6e-05, 13.833302], [2.868372, 2.831261, 5.924298], [2.838125, 2.837977, 13.833479], [3.192353, 2.663195, 21.607112], [-0.132389, -0.019556, -0.023251], [5.675956, 1.6e-05, 7.907284], [5.694198, -0.006861, 15.809858], [2.837956, 2.838016, 7.907284], [2.832034, 2.836537, 15.803107], [5.67901, -0.018065, 3.965226], [5.675934, 2.4e-05, 11.860926], [5.631345, 0.019775, 19.76784], [2.827833, 2.820828, 3.954023], [2.837934, 2.838024, 11.860926], [2.893017, 2.888922, 19.736124], [2.797517, 5.629231, 2.073814], [2.837933, 1e-05, 9.891768], [2.819083, -0.00743, 17.744421], [5.692882, 2.777307, 2.073368], [5.675929, 2.83802, 9.891781], [5.673792, 2.802182, 17.741499], [2.841696, -0.009313, 5.932619], [2.837936, 3.7e-05, 13.830084], [5.671272, 2.828794, 5.932295], [5.675939, 2.838027, 13.830071], [5.727463, 2.989321, 21.79604], [1.414904, 1.528776, 23.220821], [1.080076, 1.755937, 31.249183], [1.066113, 1.777274, 39.338641], [4.12916, 1.143654, 24.226517], [3.918076, 1.082151, 32.431311], [3.920253, 1.101382, 40.497062], [3.953722, 0.958316, 0.041953], [2.068477, 4.701904, 23.371212], [1.757682, 4.593937, 31.249183], [1.747553, 4.598955, 39.320476], [4.674982, 3.959618, 24.382116], [4.595682, 3.920151, 32.431311], [4.565345, 3.962405, 40.549729], [4.743975, 3.905718, 0.034943], [0.890065, 0.39401, 25.834469], [0.805964, 0.391911, 33.85929], [0.837657, 0.415161, 41.91077], [2.081014, 3.250691, 25.811793], [2.031794, 3.229911, 33.85929], [2.037799, 3.242907, 41.929743], [1.131158, 1.737997, 28.409719], [1.080076, 1.755937, 36.469398], [1.133491, 1.741073, 44.596589], [3.991128, 1.119928, 27.110375], [3.918076, 1.082151, 35.287269], [3.983139, 1.106583, 43.321455], [1.748991, 4.55639, 28.458567], [1.757682, 4.593937, 36.469398], [1.840662, 4.63722, 44.498758], [4.645278, 3.915993, 27.233], [4.595682, 3.920151, 35.287269], [4.678501, 3.893168, 43.433533], [5.143141, 5.65953, 21.653448], [4.86951, 5.292489, 29.821329], [4.869794, 5.284177, 37.897377], [5.00569, 5.387965, 45.946309], [3.666335, 2.437807, 29.820697], [3.643964, 2.446177, 37.897377], [3.574091, 2.503465, 45.915281], [5.861302, -0.063474, 23.808814], [5.675879, 4.4e-05, 31.840247], [5.673894, 0.011325, 39.906013], [2.888002, 2.843728, 23.828197], [2.837879, 2.838044, 31.840247], [2.835448, 2.850809, 39.908865], [2.872541, 2.878221, -0.043272], [5.708998, -0.000906, 27.806529], [5.675879, 4.4e-05, 35.878334], [5.741175, 0.011276, 43.913309], [2.876032, 2.850588, 27.806972], [2.837879, 2.838044, 35.878334], [2.841379, 2.840304, 43.917947], [3.023859, 5.377443, 25.658383], [2.939117, 5.346847, 33.85929], [2.958878, 5.362608, 41.938581], [5.618649, 2.496563, 25.813171], [5.574641, 2.508847, 33.85929], [5.569047, 2.517099, 41.920741], [2.798738, 0.377348, 21.822853], [2.7323, 0.329436, 29.832314], [2.736641, 0.329241, 37.897377], [2.734848, 0.345935, 45.998944], [0.127364, 3.176152, 29.801741], [0.101117, 3.167241, 37.897377], [0.056695, 3.16096, 45.96943]]}}, "run_times": ["r²SCAN relaxation of a strained layer in the DFT code, 4 runs (20 atoms): 39 to 72 s each on 16 vCPUs (AMD EPYC, Intel Xeon).", "r²SCAN bands and permittivity of a strained layer in the DFT code, 2 runs (20 atoms): 61 to 64 s each on 16 vCPUs (AMD EPYC).", "r²SCAN, HSE06, dielectric-dependent hybrid and spin–orbit levels of a strained layer in the DFT code, 2 runs (20 atoms): 143 to 160 s each on 16 vCPUs (AMD EPYC).", "r²SCAN relaxation of the superlattice (120 atoms): 417 s on 16 vCPUs (Intel Xeon)."]}